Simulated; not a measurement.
{"formula": "Sc5Ru4Cd", "space_group": "P4/mmm", "property": "plasma frequency and Fermi velocity", "method": {"name": "r²SCAN", "program": "The DFT code and BoltzTraP2 26.3.1", "known_error": "In our tests on 28 metals, its plasma frequencies missed the measured ones by 13% in the median and were mostly too high, most of all in the magnets Fe and FeSn, at 1.7 and 2.6 times the measured."}, "notes": ["BoltzTraP2 interpolated the bands from 1965 irreducible k-points. The sums over the Fermi surface are at 300 K, without spin–orbit coupling. The plasma frequency is Drude's, unscreened. All electrons are taken to have one mean free path λ, which isn't calculated. Correlations that make electrons heavier are left out."], "values": {"plasma_frequency_eV": 5.39, "rms_fermi_velocity_1e5_m_per_s": 5.85, "resistivity_times_mean_free_path_1e-16_ohm_m2": 10.5, "lowest_plasma_frequency_eV": 4.99, "highest_plasma_frequency_eV": 5.58, "resistivity_times_mean_free_path_along_best_axis_1e-16_ohm_m2": 9.86, "resistivity_times_mean_free_path_along_worst_axis_1e-16_ohm_m2": 12.2}, "structure": {"cell": {"a": 3.224, "c": 16.777}, "sites": [["Sc", "1a", 0, 0, 0], ["Sc", "2g", 0, 0, 0.1878], ["Sc", "2g", 0, 0, 0.373], ["Ru", "2h", 0.5, 0.5, 0.0956], ["Ru", "2h", 0.5, 0.5, 0.2873], ["Cd", "1d", 0.5, 0.5, 0.5]], "relaxed_in": "r²SCAN", "starting_structure": "a calculated one from the Open Quantum Materials Database"}, "ground_state": {"method": "r²SCAN", "program": "dft", "energy_above_hull_meV_per_atom": 0, "magnetic_order": "none"}, "notes_on_the_results": {"notes": ["The plasma frequency is 5.58 eV in the ab plane and 4.99 along c, with a root mean square of 5.39. On their own k-mesh, these sums have 0.57 states per eV and atom at the Fermi level.", "The resistivity times λ is 9.86 × 10⁻¹⁶ Ω m² in the ab plane and 12.2 along c, with a harmonic mean of 10.5."]}, "run_times": {"this_property": ["r²SCAN single point with band energies (10 atoms, 288 k-points, bands at 56 k-points): 23 s on 4 vCPUs (Intel Xeon).", "r²SCAN single point with band energies, 9 runs (10 atoms, 288 k-points): from 11 s (bands at 132 k-points) to 81 s (bands at 768 k-points) on 16 vCPUs (Intel Xeon), summing to 4.4 min.", "BoltzTraP2, band interpolation and Boltzmann transport, 5 runs (10 atoms, 9 bands): from 5 s (56 irreducible k-points) to 28 s (1,965 irreducible k-points) on 4 vCPUs (AMD EPYC), summing to 56 s.", "Together these used 75 vCPU-minutes."]}}